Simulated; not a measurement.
{"formula": "Sc3TiCo4", "space_group": "P4/mmm", "property": "magnetocrystalline anisotropy and orbital moments", "method": {"name": "r²SCAN with spin–orbit coupling, in the projected form, by second variation, summed by tetrahedra", "program": "dft", "known_error": "On 20 ferromagnetic metals in our tests, given their measured structures and orders, it had the measured easy direction for 16 and the anisotropy constant within a factor of two for 10, but another order can reverse its sign. r²SCAN has no unique form for spins that can tilt. On 60 random magnets with small cells, in the DFT code but with smearing, older PAW data and coarser k-meshes, the spin–orbit part in its multicollinear form, which we trust less, differed from the projected form's by a median of 21%, and had the other sign for 6. In the projected form, second variation came within 10% of self-consistent runs for 56 of the 58 of those that had both."}, "notes": ["The anisotropy is for 0 K, and includes the dipolar energy. We haven't tested the orbital moments against measurements.", "An element's sites are numbered as they come in the structure.", "The remaining notes are on the crystal's structure and ground state.", "r²SCAN puts the magnetic metals Cr, Fe and Co too low in energy beside many of their compounds, so one that has been made can seem unstable, most of all where that element is among its competing phases.", "r²SCAN can give a metal moments that are too large, or that the real one lacks, and can choose the wrong order."], "values": {"anisotropy_constant_MJ_per_m3": -0.051, "anisotropy_energy_meV_per_magnetic_atom": -0.0095, "easy_plane_at_right_angles_to": "c", "direction_is_clear_of_the_k_point_error": true, "spin_magnetisation_T": 0.15, "orbital_moments_μB": {"spins along c": {"Sc1": -0.009, "Sc2": -0.009, "Ti": -0.015, "Co1": 0.038, "Co2": 0.042}, "spins along a": {"Sc1": -0.009, "Sc2": -0.009, "Ti": -0.016, "Co1": 0.04, "Co2": 0.042}}}, "structure": {"cell": {"a": 3.09, "c": 12.489}, "sites": [["Sc", "1a", 0, 0, 0], ["Sc", "2g", 0, 0, 0.2527], ["Ti", "1b", 0, 0, 0.5], ["Co", "2h", 0.5, 0.5, 0.1285], ["Co", "2h", 0.5, 0.5, 0.389]], "relaxed_in": "r²SCAN", "starting_structure": "a calculated one from the Alexandria database"}, "ground_state": {"method": "r²SCAN", "program": "dft", "energy_above_hull_meV_per_atom": 3, "magnetic_order": "ferrimagnetic"}, "notes_on_the_results": {"notes": ["Spin–orbit coupling is added to the collinear state by second variation. In r²SCAN the spin moments within atomic spheres are Sc1 −0.36, Sc2 −0.33, Ti −0.53, Co1 1.15, Co2 1.27 μB. The magnetic atoms are taken to be those of Co1 and Co2.", "The spins lie in the plane at right angles to c. Along c they cost 0.0095 meV per magnetic atom more, so K = −0.051 MJ/m³, to within about 0.007 from the k-points and how they are summed.", "In meV per magnetic atom, the energy along a less that along c is made of −0.0094 from spin–orbit coupling in second variation with smearing, −0.0004 from removing the smearing and +0.0003 from the dipolar fields between the atoms (without a sample's shape). Half the change in each element's spin–orbit energy is Sc −0.0032, Ti +0.0002, Co −0.0062. That splits what two elements cause together equally between them, and would add up to the first part if second order were exact.", "Orbital moments are means over a site's atoms, projected on orthogonalised (Löwdin) atomic orbitals, in second variation, and positive where parallel to the atom's spin.", "The anisotropy field 2|K|/M would be 0.85 T, but no field, magnetic hardness or energy product is given as a value where μ₀M is under 0.2 T.", "The dipolar part is summed over the spin density of the run without spin–orbit coupling. It leaves out each atom's field on itself, taking an atom to be all the points that lie nearest to it.", "In its projected form, r²SCAN sees the spin density only along the direction that is being tested, so a tilt of the spins away from that direction has no exchange field.", "The finest k-mesh has 2,304 points. The directions' energies are summed on it by tetrahedra, which have no smearing but converge more slowly with the k-mesh. The density, the spin and orbital moments and the elements' shares have a Gaussian smearing of 0.1 eV. The PAW data and the cutoff, of 561 eV, are the defaults of the DFT code."]}, "run_times": {"this_property": ["r²SCAN single point (8 atoms, 288 k-points, spin-polarised): 21 s on 4 vCPUs (Intel Xeon).", "NumPy and SciPy, dipolar sum over the spin density: 5 s on 4 vCPUs (Intel Xeon).", "r²SCAN single point with force-theorem magnetic anisotropy, continued from the converged state (8 atoms, 288 k-points, 2,304-point k-mesh for the non-self-consistent bands, spin-polarised): 2.5 min on 4 vCPUs (Intel Xeon).", "Together these used 12 vCPU-minutes."]}}